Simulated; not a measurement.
{"formula": "ScCoRuSi2", "space_group": "I-4m2", "property": "band gap", "method": {"name": "HSE06, without phonons or spin–orbit coupling", "program": "dft", "known_error": "In our tests HSE06 closed several narrow gaps, of up to 0.3 eV, and an optical one of 0.75 eV. A zero can also be false where the real crystal has a lower symmetry."}, "notes": ["The remaining notes are on the crystal's structure and ground state.", "r²SCAN puts the magnetic metals Cr, Fe and Co too low in energy beside many of their compounds, so one that has been made can seem unstable, most of all where that element is among its competing phases."], "structure": {"cell": {"a": 3.923, "c": 9.492}, "sites": [["Sc", "2a", 0, 0, 0], ["Co", "2c", 0, 0.5, 0.25], ["Ru", "2d", 0, 0.5, 0.75], ["Si", "4e", 0, 0, 0.3745]], "relaxed_in": "r²SCAN", "starting_structure": "a calculated one from the Alexandria database"}, "values": {"band_gap_eV": 0.0}, "ground_state": {"method": "r²SCAN", "program": "dft", "energy_above_hull_meV_per_atom": 26, "band_gap_eV": 0.0, "magnetic_order": "none"}, "run_times": {"this_property": ["HSE06 single point with band energies (5 atoms, 243 k-points, bands at 7 k-points): 17 s on 16 vCPUs (AMD EPYC)."]}}